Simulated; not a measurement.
{"formula": "FeSb2S4", "space_group": "Pnma", "property": "sound speeds, the Debye temperature, and rough estimates of the thermal conductivity", "method": {"name": "Christoffel's equation for sound, starting from the crystal as relaxed in rVV10", "program": "VASP 6.6.1", "run_in": "rVV10", "by_quantity": ["Debye temperature, longitudinal speed of sound, transverse speed of sound: rVV10, from the elastic constants"], "in_general": "The elastic constants, from strained cells in the ground state's own method, give the speeds and the Debye temperature. Cahill's model gives the conductivity of a glass, and Slack's formula a rough one for the crystal, with no scattering calculated and the anharmonicity guessed from Poisson's ratio. In our test on 51 measured crystals, with r²SCAN's elastic constants, Slack's was typically off by a factor of 2.6, either way. The ground state's own program gives the stresses. Our own scripts fit the elastic constants to them, and apply the published formulas."}, "structure": {"cell": {"a": 11.408, "b": 3.685, "c": 13.881}, "sites": [["Fe", "4c", 0.1718, 0.25, 0.1585], ["Sb", "4c", 0.029, 0.25, 0.6147], ["Sb", "4c", 0.3501, 0.25, 0.4225], ["S", "4c", 0.0984, 0.25, 0.3074], ["S", "4c", 0.212, 0.25, 0.717], ["S", "4c", 0.269, 0.25, 0.0124], ["S", "4c", 0.4374, 0.25, 0.5983]], "relaxed_in": "rVV10", "starting_structure": "a measured one from the Crystallography Open Database"}, "values": {"longitudinal_sound_speed_of_a_polycrystal_in_km/s": 4.21, "shear_sound_speed_of_a_polycrystal_in_km/s": 2.33, "Debye_mean_of_the_sound_speeds_in_km/s": 2.57, "highest_sound_speed_in_any_direction_in_km/s": 5.07, "lowest_sound_speed_in_any_direction_in_km/s": 2.03, "acoustic_impedance_of_a_polycrystal_in_MRayl": 20.5, "Debye_temperature_from_the_elastic_constants_in_K": 278, "least_lattice_thermal_conductivity_at_300_K_by_Cahill's_model_in_W/(m_K)": 0.61, "lattice_thermal_conductivity_at_300_K_by_Slack's_formula_in_W/(m_K)": 1.5}, "notes_on_the_results": {"notes": ["Sound, from the elastic constants by VASP's rVV10: in a polycrystal 4.21 km/s lengthwise and 2.33 in shear, from a bulk modulus of 51.1 GPa, a shear modulus of 26.4 GPa and a density of 4.87 g/cm³. Its acoustic impedance is 20.5 MRayl.", "The three waves' speeds in km/s are 3.95, 2.42 and 2.22 along a; 5.07, 2.42 and 2.38 along b; 3.73, 2.38 and 2.22 along c. Over all directions they range from 2.03 to 5.07.", "Debye temperature: 278 K, from a mean speed of 2.57 km/s, which is over the single crystal's directions and weights the slowest waves most.", "Cahill's model gives 0.61 W/(m K) at 300 K for the conductivity that its lattice would have as a glass, which is roughly the least that it could have.", "Slack's formula gives 1.5 W/(m K) at 300 K, for 28 atoms in the primitive cell and a Grüneisen parameter of 1.65, which is only guessed from Poisson's ratio, 0.28. No scattering of phonons was calculated."]}, "run_times": {"this_calculation": ["The learned potential PET-OMat, finite-difference Hessian to precondition DFT's relaxation, 7 runs (28 atoms): 10 to 14 s each on 4 vCPUs (AMD EPYC), summing to 87 s.", "VASP, rVV10 relaxation in a fixed cell for the elastic constants, 7 runs (28 atoms, 400 k-points): from 1.7 h (2 steps) to 4.9 h (6 steps) on 32 vCPUs, summing to 26 h.", "VASP, rVV10 single point for the elastic constants (28 atoms, 400 k-points): 47 min on 32 vCPUs (Intel Xeon).", "Together these used 868 vCPU-hours."]}}